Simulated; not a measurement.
{"formula": "C22H27Cl2NPb", "space_group": "C2", "property": "band gap under pressure", "method": {"name": "r²SCAN+rVV10, from cells of slightly less and more volume with the shape and atoms relaxed, at 0 K", "program": "dft", "known_error": "In our tests of r²SCAN on nine mostly stiff crystals without moments, the gap's dE/d ln V was on average 1.0 eV from the measured one and its dE/dP 7 meV per GPa, though a soft crystal's error per GPa can be many times that."}, "notes": ["Its molecules, chains or layers are only weakly bound to one another, so the modulus, and any slope per GPa, is rough.", "The slopes leave out spin–orbit coupling, which can change them.", "The remaining notes are on the crystal's structure and ground state.", "Without spin–orbit coupling, the gap in r²SCAN+rVV10 of a halide of Tl or Pb is typically about 10% too narrow."], "caution": "Some of these results are doubtful; see the notes after them.", "structure": {"cell": {"a": 14.528, "b": 9.571, "c": 10.268, "beta": 132.03}, "sites": [["N", "2a", 0, 0.0035, 0], ["H", "2b", 0, 0.0463, 0.5], ["H", "4c", -0.0007, 0.157, 0.1469], ["H", "4c", 0.0363, 0.4642, 0.8461], ["H", "4c", 0.0427, 0.8496, 0.901], ["H", "4c", 0.1136, 0.0229, 0.2728], ["H", "4c", 0.1336, 0.1573, 0.1725], ["H", "4c", 0.1235, 0.5422, 0.1411], ["H", "4c", 0.1383, 0.8481, 0.1342], ["H", "4c", 0.1399, 0.2742, 0.8212], ["H", "4c", 0.1575, 0.4336, 0.5206], ["H", "4c", 0.1619, 0.1774, 0.5305], ["H", "4c", 0.1588, 0.9814, 0.0331], ["H", "4c", 0.1702, 0.6647, 0.9125], ["H", "4c", 0.1916, 0.9274, 0.5939], ["Pb", "2b", 0, 0.6836, 0.5], ["C", "2b", 0, 0.1595, 0.5], ["C", "2b", 0, 0.4507, 0.5], ["C", "4c", 0.0666, 0.0922, 0.1601], ["C", "4c", 0.0892, 0.3778, 0.5137], ["C", "4c", 0.0901, 0.2322, 0.5158], ["C", "4c", 0.0921, 0.9136, 0.0184], ["C", "4c", 0.1193, 0.4154, 0.9633], ["C", "4c", 0.1674, 0.7904, 0.7357], ["C", "4c", 0.1679, 0.4593, 0.1281], ["C", "4c", 0.1774, 0.3087, 0.9493], ["C", "4c", 0.2157, 0.7463, 0.9002], ["C", "4c", 0.2262, 0.8959, 0.7214], ["Cl", "4c", 0.1097, 0.6932, 0.3632]], "relaxed_in": "r²SCAN+rVV10", "starting_structure": "a measured one from the Crystallography Open Database"}, "values": {"gap_slope_with_pressure_meV_per_GPa": null, "gap_slope_with_log_volume_eV": null, "least_direct_gap_slope_with_log_volume_eV": null, "hydrostatic_bulk_modulus_GPa": 12.9}, "ground_state": {"method": "r²SCAN+rVV10", "program": "dft", "energy_above_hull_meV_per_atom": 192, "band_gap_eV": 4.34, "band_gap_with_spin_orbit_eV": 4.31, "magnetic_order": "none"}, "notes_on_the_results": {"notes": ["With 2% less and more volume (steps of 0.02 in ln V), and the shape and atoms relaxed, the pressure changes by +0.28 and −0.24 GPa, which is a bulk modulus of 12.9 GPa. Each 1% of volume changes a by 0.33%, b by 0.40% and c by 0.34%, and the angles too.", "The r²SCAN+rVV10 gap changes by −29 meV when squeezed and by −4 meV when stretched. Those make no single slope. The squeezed side alone gives a dE/d ln V of 1.45 eV and the stretched side −0.20, and neither counts as a result.", "The least direct gap changes by −35 meV when squeezed and by +6 meV when stretched. Those make no single slope. The squeezed side alone gives a dE/d ln V of 1.74 eV and the stretched side 0.29, and neither counts as a result."]}, "run_times": {"this_property": ["r²SCAN+rVV10 relaxation in a fixed cell, 9 runs (53 atoms, 72 k-points): from 22 s (1 step) to 73 s (8 steps) on 16 vCPUs (AMD EPYC), summing to 5.6 min.", "r²SCAN+rVV10 single point with band energies, 3 runs (53 atoms, 24 k-points): from 11 s (bands at 15 k-points) to 18 s (bands at 36 k-points) on 16 vCPUs (AMD EPYC), summing to 41 s.", "Together these used 1.7 vCPU-hours."]}}